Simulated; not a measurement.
{"material": "amorphous SiO₂/largely crystalline HfO₂ with an oxide layer of 50% Hg and 50% Lu", "family": "dipole layers between amorphous silica and largely crystalline hafnia", "design": {"dopant": "Lu", "codopant": "Hg", "share": 50}, "added_cations_1e14_per_cm2": {"Hg": 3.63, "Lu": 3.63}, "method": "Learned potentials made this structure. NEP89 quenched the two films, and PET-MAD relaxed them, and then, with every mass set to 25 u, melted the middle of the stack at 5000 K, held it at 3200 K for 4.5 ps, cooled it to 1400 K in 9 ps and then to 100 K, and relaxed it. r²SCAN at 500 eV (PAW, Γ point, dipole correction) then relaxed it for up to 12 steps, towards 0.12 eV/Å. Atoms tagged 0 stayed where the potentials put them, and those tagged 2 moved as one body. The undoped stacks' and crystalline oxides' values were calculated beforehand in the DFT code, with the same PAW files. A threshold shift is the vacuum step of a blank, which is the same stack with a layer of HfO₂, less this stack's.", "check_against_measurements": "This method missed its check: for six elements, differences between mean shifts were 0.32 V off, where 0.25 was allowed and predicting no change gives 0.44. That supports a large change's direction, and not its size. The other quantities are unchecked. No measured shift was compared for Hg. No measured shift was compared for Lu.", "limits": "There is no silicon channel, gate metal or fixed charge, and the layer was put at the interface by hand. The potentials have no explicit long-range electrostatics. PET-MAD's energies favour large dipoles more than r²SCAN's do, so it probably exaggerates differences between layers. The slab's free faces can set its gap. The melt's height is fixed by an assumed volume for each oxide, which the added thickness mostly repeats.", "note": "This is one small glass. Its step scatters from glass to glass by 0.6 to 1.2 V, depending on the layer, so only the mean of many is a prediction. A state's shares are as the DFT code divides it among the atoms, and another division would give other shares.", "zero_of_the_shifts": "The blank only adds HfO₂ to HfO₂, which should shift nothing, yet its vacuum step lies 0.26 ± 0.05 V from that of the stack with no layer, for an unknown cause. So the zero of these shifts is unsure by about that much, and those from the blank were mostly more negative than the measured ones.", "r2SCAN": {"vacuum_step_hafnia_less_silica_eV": -1.373, "slab_gap_eV": 1.888, "highest_filled_state_shares": {"O": 0.86, "Si": 0.0, "Hf": 0.01, "Hg": 0.07, "Lu": 0.05}, "lowest_empty_state_shares": {"O": 0.52, "Si": 0.0, "Hf": 0.05, "Hg": 0.41, "Lu": 0.02}, "threshold_shift_V": -0.25, "largest_force_left_eV_per_angstrom": 0.413, "dopants": {"Hg": {"effective_coordination_number": 3.18, "oxygen_bond_angstrom": 2.174, "share_of_its_oxygens_on_Si": 0.31, "share_of_its_oxygens_on_Hf": 0.54}, "Lu": {"effective_coordination_number": 4.62, "oxygen_bond_angstrom": 2.197, "share_of_its_oxygens_on_Si": 0.5, "share_of_its_oxygens_on_Hf": 0.61}}, "Si_O_Si_bridges": 42, "oxygens_on_one_Si": 12, "O_O_bonds": 0}, "structure_from_the_learned_potentials": {"cell_angstrom": [10.5, 10.5, 29.0], "elements": "O Si O Si O O O Si Si Si Si O O O O O O O Si O O O O O O O O Si Si O O O Si Si Si Si O O O O O Si O Si Si O O Si O O O Si Si Si O O Si O O O O O O O O O O Si Si O O Si O O O O Hf O Hf O Hf O O O O O O O Hf O O O O Hf O Hf Hf Hf Hf Hf O O O O O O O O Hf Hf O O O O O O O O Hf Hf O O Hf O Hf O O Hf O Hf O Hf O O Hf O Hf O Hf Hf O Hf O O O O O O O Hg O Hg Hg Lu Lu O O Lu O O Lu Hg", "tags": "111000110111011110001100110111010010110011110001111000000001000001000001122112111111121221121221221122221211112111222112122222222112112122121122111111111111111111", "positions_angstrom": [[8.366, 3.046, 11.861], [4.733, 4.901, 12.723], [6.532, 2.635, 9.921], [8.991, 2.382, 6.419], [5.299, 9.043, 7.318], [9.316, 6.219, 5.333], [2.674, 1.598, 15.823], [8.556, 1.386, 11.745], [4.609, 7.704, 7.901], [2.224, 3.072, 11.904], [6.752, 2.744, 11.533], [2.161, 10.364, 10.62], [9.418, 9.768, 7.68], [9.592, 0.596, 12.659], [6.96, 5.687, 9.843], [5.141, 6.144, 11.75], [4.41, 5.025, 9.581], [3.86, 3.095, 8.206], [1.38, 1.75, 6.778], [6.755, 5.609, 5.325], [3.313, 4.223, 12.366], [4.894, 7.567, 9.506], [10.026, 8.776, 5.332], [5.055, 3.831, 6.066], [5.943, 3.767, 12.471], [8.661, 1.082, 10.11], [8.08, 2.36, 7.773], [5.417, 6.143, 10.137], [0.482, 5.027, 10.626], [0.28, 6.215, 11.747], [10.437, 7.407, 7.531], [6.923, 1.19, 12.069], [5.292, 5.45, 5.999], [2.692, 6.386, 6.35], [2.67, 0.976, 9.552], [8.342, 5.941, 8.959], [1.615, 4.008, 15.692], [9.636, 5.249, 9.709], [0.071, 2.704, 6.691], [8.96, 0.892, 5.714], [1.849, 4.847, 9.721], [1.625, 1.338, 14.568], [0.743, 3.67, 11.536], [10.346, 6.258, 13.327], [9.948, 10.167, 6.182], [8.339, 5.241, 7.518], [8.464, 3.611, 5.5], [7.49, 1.577, 9.057], [9.288, 5.15, 13.774], [1.982, 2.123, 13.178], [1.71, 10.254, 14.197], [4.161, 2.634, 6.684], [5.199, 0.071, 7.833], [8.218, 5.172, 5.899], [0.951, 0.298, 6.18], [2.693, 2.35, 6.012], [10.4, 7.28, 5.9], [2.547, 5.174, 7.443], [3.906, 0.121, 8.811], [0.02, 8.456, 9.828], [8.208, 7.57, 8.8], [5.4, 6.366, 7.366], [3.919, 6.022, 5.316], [6.625, 0.3, 8.541], [1.715, 1.569, 8.341], [2.9, 2.297, 10.593], [4.995, 1.237, 6.707], [9.597, 8.398, 8.53], [3.162, 4.442, 8.771], [3.12, 7.67, 7.244], [1.366, 6.71, 5.498], [1.679, 5.561, 15.492], [7.234, 9.572, 15.909], [1.844, 9.67, 23.68], [1.846, 6.172, 23.684], [8.264, 7.997, 17.738], [4.151, 4.56, 19.416], [1.843, 2.67, 23.68], [6.829, 9.564, 18.079], [5.353, 7.911, 17.752], [4.2, 0.795, 19.42], [3.018, 6.434, 19.185], [9.942, 9.41, 15.97], [5.362, 6.18, 20.085], [0.587, 7.98, 18.391], [4.25, 4.423, 21.671], [4.608, 0.41, 13.791], [9.499, 4.428, 21.67], [2.995, 7.921, 23.256], [5.537, 9.657, 19.922], [0.017, 1.058, 17.85], [9.503, 7.92, 21.671], [3.035, 6.141, 16.19], [2.992, 0.921, 23.253], [6.77, 0.923, 21.867], [8.444, 8.058, 15.731], [0.409, 9.67, 22.151], [5.66, 6.172, 22.155], [4.314, 7.914, 19.532], [9.421, 7.994, 19.52], [9.496, 0.927, 21.668], [1.524, 4.423, 21.866], [9.536, 9.674, 23.619], [9.534, 2.675, 23.62], [8.463, 6.098, 19.531], [9.537, 6.172, 23.626], [4.445, 8.262, 15.019], [2.513, 4.071, 18.401], [1.421, 9.945, 18.341], [1.283, 5.959, 18.27], [6.774, 4.424, 21.865], [2.51, 1.303, 18.494], [0.035, 4.248, 17.928], [0.318, 6.022, 20.03], [4.246, 0.922, 21.67], [7.097, 6.172, 23.684], [4.287, 9.673, 23.628], [3.004, 9.503, 19.53], [9.462, 4.226, 19.608], [8.241, 0.923, 23.252], [2.361, 9.319, 16.73], [4.287, 6.17, 23.624], [8.246, 7.921, 23.255], [1.529, 7.922, 21.864], [2.992, 4.42, 23.254], [7.093, 2.674, 23.682], [6.777, 7.921, 21.866], [5.656, 2.673, 22.154], [7.095, 9.671, 23.681], [9.22, 1.028, 19.515], [8.169, 9.626, 19.67], [5.657, 9.671, 22.155], [0.1, 2.59, 20.101], [8.097, 2.812, 19.398], [0.407, 2.673, 22.151], [7.709, 2.814, 15.605], [8.244, 4.423, 23.254], [1.521, 0.922, 21.864], [1.422, 2.66, 17.215], [0.409, 6.173, 22.155], [4.965, 2.686, 19.809], [4.96, 6.71, 15.885], [4.252, 7.928, 21.673], [4.283, 2.672, 23.623], [0.139, 9.84, 20.02], [0.571, 6.438, 16.357], [5.091, 5.284, 14.252], [9.797, 7.686, 13.956], [5.244, 4.746, 17.628], [6.483, 2.635, 17.431], [0.257, 1.811, 15.323], [6.974, 5.615, 18.305], [10.342, 9.679, 11.372], [7.443, 4.529, 14.427], [4.108, 10.292, 15.664], [7.123, 6.404, 15.582], [1.398, 6.199, 14.01], [8.964, 0.893, 15.968], [5.182, 0.448, 17.642], [7.918, 0.778, 17.844], [1.153, 8.496, 15.186], [3.567, 10.425, 12.2]]}, "structure_after_r2SCAN": {"cell_angstrom": [10.5, 10.5, 29.0], "elements": "O Si O Si O O O Si Si Si Si O O O O O O O Si O O O O O O O O Si Si O O O Si Si Si Si O O O O O Si O Si Si O O Si O O O Si Si Si O O Si O O O O O O O O O O Si Si O O Si O O O O Hf O Hf O Hf O O O O O O O Hf O O O O Hf O Hf Hf Hf Hf Hf O O O O O O O O Hf Hf O O O O O O O O Hf Hf O O Hf O Hf O O Hf O Hf O Hf O O Hf O Hf O Hf Hf O Hf O O O O O O O Hg O Hg Hg Lu Lu O O Lu O O Lu Hg", "tags": "111000110111011110001100110111010010110011110001111000000001000001000001122112111111121221121221221122221211112111222112122222222112112122121122111111111111111111", "positions_angstrom": [[7.925, 2.741, 12.116], [4.52, 4.731, 12.571], [6.533, 2.669, 9.769], [8.991, 2.382, 6.419], [5.299, 9.043, 7.318], [9.316, 6.219, 5.333], [2.641, 1.078, 15.404], [8.178, 1.08, 11.776], [4.609, 7.704, 7.901], [2.106, 2.946, 11.764], [6.43, 2.502, 11.364], [2.144, 10.299, 10.546], [9.418, 9.768, 7.68], [8.978, 0.276, 12.865], [6.958, 5.704, 9.86], [5.088, 6.029, 11.746], [4.392, 5.031, 9.577], [3.86, 3.095, 8.206], [1.38, 1.75, 6.778], [6.755, 5.609, 5.325], [3.017, 4.218, 12.265], [4.884, 7.556, 9.512], [10.026, 8.776, 5.332], [5.055, 3.831, 6.066], [5.462, 3.454, 12.154], [8.62, 1.054, 10.174], [8.08, 2.36, 7.773], [5.411, 6.13, 10.143], [0.43, 4.843, 10.485], [0.322, 6.065, 11.542], [10.437, 7.407, 7.531], [6.519, 0.888, 11.647], [5.292, 5.45, 5.999], [2.692, 6.386, 6.35], [2.66, 0.939, 9.514], [8.342, 5.941, 8.959], [1.771, 3.652, 15.315], [9.575, 5.105, 9.634], [0.071, 2.704, 6.691], [8.96, 0.892, 5.714], [1.822, 4.707, 9.666], [1.514, 0.983, 14.229], [0.599, 3.448, 11.346], [10.362, 5.991, 13.091], [9.948, 10.167, 6.182], [8.339, 5.241, 7.518], [8.464, 3.611, 5.5], [7.513, 1.553, 9.038], [9.37, 4.83, 13.53], [1.907, 1.859, 12.916], [1.33, 9.931, 13.632], [4.161, 2.634, 6.684], [5.199, 0.071, 7.833], [8.218, 5.172, 5.899], [0.951, 0.298, 6.18], [2.693, 2.35, 6.012], [10.4, 7.28, 5.9], [2.547, 5.174, 7.443], [3.906, 0.121, 8.811], [-0.121, 8.566, 9.895], [8.208, 7.57, 8.8], [5.4, 6.366, 7.366], [3.919, 6.022, 5.316], [6.625, 0.3, 8.541], [1.715, 1.569, 8.341], [2.933, 2.24, 10.524], [4.995, 1.237, 6.707], [9.597, 8.398, 8.53], [3.162, 4.442, 8.771], [3.12, 7.67, 7.244], [1.366, 6.71, 5.498], [1.682, 5.214, 15.17], [7.2, 9.19, 15.511], [2.037, 9.304, 23.267], [2.038, 5.806, 23.271], [8.364, 7.621, 17.356], [4.308, 4.239, 19.009], [2.035, 2.303, 23.267], [7.007, 9.234, 17.725], [5.458, 7.618, 17.365], [4.4, 0.445, 19.045], [3.172, 6.082, 18.843], [9.916, 9.076, 15.61], [5.561, 5.834, 19.676], [0.77, 7.636, 17.95], [4.442, 4.056, 21.258], [4.744, 0.031, 13.579], [9.691, 4.061, 21.256], [3.187, 7.554, 22.843], [5.742, 9.294, 19.538], [0.296, 0.679, 17.557], [9.695, 7.553, 21.258], [2.941, 5.885, 16.002], [3.184, 0.554, 22.84], [6.962, 0.556, 21.454], [8.434, 7.696, 15.342], [0.601, 9.304, 21.738], [5.852, 5.805, 21.742], [4.481, 7.551, 19.152], [9.608, 7.609, 19.091], [9.688, 0.56, 21.255], [1.717, 4.056, 21.453], [9.728, 9.308, 23.206], [9.726, 2.308, 23.207], [8.637, 5.706, 19.076], [9.73, 5.805, 23.213], [4.407, 7.86, 14.689], [2.663, 3.712, 18.032], [1.622, 9.619, 17.996], [1.456, 5.591, 17.861], [6.966, 4.057, 21.452], [2.76, 0.974, 18.091], [0.195, 3.85, 17.539], [0.484, 5.674, 19.617], [4.438, 0.555, 21.257], [7.289, 5.805, 23.27], [4.479, 9.306, 23.215], [3.211, 9.166, 19.146], [9.619, 3.849, 19.207], [8.433, 0.556, 22.839], [2.447, 9.041, 16.293], [4.479, 5.803, 23.211], [8.438, 7.555, 22.841], [1.722, 7.555, 21.451], [3.184, 4.053, 22.841], [7.285, 2.307, 23.268], [6.969, 7.554, 21.453], [5.848, 2.307, 21.741], [7.288, 9.304, 23.268], [9.432, 0.633, 19.083], [8.375, 9.258, 19.281], [5.85, 9.304, 21.742], [0.287, 2.238, 19.698], [8.266, 2.404, 19.039], [0.599, 2.306, 21.738], [7.634, 2.465, 15.263], [8.436, 4.056, 22.841], [1.713, 0.555, 21.451], [1.564, 2.295, 16.876], [0.601, 5.806, 21.742], [5.198, 2.358, 19.351], [4.966, 6.345, 15.624], [4.444, 7.561, 21.26], [4.475, 2.305, 23.21], [0.332, 9.446, 19.625], [0.492, 6.001, 16.013], [4.962, 4.921, 14.099], [9.764, 7.405, 13.641], [5.28, 4.586, 17.215], [6.727, 2.313, 17.235], [0.204, 1.504, 15.022], [7.112, 5.296, 17.85], [10.668, 9.518, 11.712], [7.473, 4.154, 14.058], [4.323, 9.863, 15.437], [7.114, 6.061, 15.202], [1.428, 5.979, 13.745], [8.854, 0.501, 15.278], [5.39, 0.11, 17.303], [8.157, 0.378, 17.378], [1.149, 8.143, 14.936], [3.63, 10.244, 12.014]]}, "run_times": ["melt and quench of 2 cells with the learned potential PET-MAD, 64 runs (162 atoms): 2,402 to 5,779 s each on 4 vCPUs (AMD EPYC, Intel Xeon).", "r²SCAN relaxation, 122 runs (162 atoms): 155 to 1,559 s each on 16 vCPUs (AMD EPYC, Intel Xeon).", "HSE06 single point, 3 runs (162 atoms): 502 to 911 s each on 16 vCPUs (AMD EPYC, Intel Xeon)."]}